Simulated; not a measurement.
{"film": "amorphous In–Ga–Zn oxide (In:Ga:Zn = 1:1:2)", "defect": "none", "method": "Plane-wave PAW DFT in VASP 6.6.1, with the potentials In_d, Ga_d_GW, Zn, O and H, at 450 eV, in a periodic amorphous cell of about 72 metal atoms, made self-consistent at the one k-point (¼, ¼, ¼). Each run begins with a rough one in PBEsol, which in a charged cell gives a BRMIX warning, as it starts from neutral atoms. Every run is a single point at a structure that r²SCAN relaxed in our DFT code, in a cell that a learned potential had quenched. The O K edge is the absorption of X-rays by one O's 1s electron, in the dipole approximation, as the mean of three polarisations. The cell is made self-consistent, without spin, with a whole 1s electron or half of one taken from that O and from the cell, in the meta-GGA r²SCAN or LAK. With that density held, the empty levels are found at four special k-points. A line's energy is its level, plus the cost in total energy of the whole hole in the same functional, plus one constant for each method, which puts crystalline ZnO's highest peak at 537.6 eV, the median of seven published spectra, which span 1.1 eV. Lines are Gaussians, 1 eV wide at half height, and there are no vibrations or excitations of a second electron. Everything is for 528 to 548 eV. The edge is where the cross-section first reaches 0.25 Mb, the mean energy is weighted by it, and a peak is a maximum that stands out by 3% of the highest. An initial-state shift is the depth of r²SCAN's 1s level with no hole, less the mean in the perfect cell. The O were drawn at random. In, Ga and Zn count as bonded to O within 2.65, 2.35 and 2.5 Å, and to H within 2.45, 2.2 and 2.25, and H to O within 1.3.", "film's_making": "The film is modelled by 8 cubic, periodic and stoichiometric cells of 162 atoms, with no surface and no hydrogen of their own. A learned potential cooled each from a melt, at 30 K/ps from 1,900 to 700 K, at no pressure. Most compositions were cooled more slowly, but those like this one then tend to crystallise. r²SCAN relaxed the cells to zero pressure, though a cube keeps a shear stress of about 1 GPa, and aged them: it put a vacancy (neutral, and +2) or a proton at each O, or a hydride beside each metal atom, relaxed, undid that and relaxed again, and kept any form that was over 0.04 eV lower with no O–O or metal–metal bond. A wider search can still find lower ones. A sputtered or ALD film isn't made so, and its structure may differ.", "known_errors": "At three sites in r²SCAN with a whole hole, a 3×3×3 mesh in place of the four k-points changed the cross-section by 1% on average, and moved the edge and peaks by at most 0.1 eV, though a faint peak can come or go. No larger cell was tried, and no second code has repeated a spectrum.", "lab_check": "Six measured peaks of crystalline β-Ga₂O₃, In₂O₃ and Mg(OH)₂ were compared with our nearest ones. On the scale that we had fixed beforehand, from the highest peaks of ZnO and MgO, r²SCAN's with a whole hole were 1.0 eV off on average, or 30% of the peaks' spacing, which misses our bar of 15%. That matched different peaks of MgO, so after seeing the spectra we set the scale here on ZnO alone. On it the miss is 0.5 eV (15%) with a whole hole in either functional, which is no fresh test. Half a hole does as well on the oxides, but gives no separate first peak in the hydroxide. The heights weren't checked, and we found no measured spectrum of a film like these or of a defect.", "series": "O K edges: perfect cells of amorphous In–Ga–Zn oxide (In:Ga:Zn = 1:1:2)", "cell": {"name": "cell 2", "atoms": "In18 Ga18 Zn36 O90", "side_Å": 12.79, "film's_density_g/cm³": 5.67}, "atoms": [{"O": "atom 138", "neighbours_(and_how_many_O_each_metal_has)": "Zn at 1.88 Å (4 O), In at 2.13 Å (5 O), In at 2.26 Å (6 O), In at 2.48 Å (6 O)", "initial-state_shift_in_r²SCAN_eV": -0.21, "cross-section_in_Mb_at_every_0.5_eV_from_528_eV": {"r²SCAN, whole hole": "0.00 0.00 0.00 0.00 0.01 0.05 0.16 0.38 0.64 0.80 0.86 0.80 0.75 0.76 0.73 0.70 0.71 0.68 0.58 0.50 0.54 0.61 0.62 0.60 0.55 0.47 0.44 0.46 0.47 0.45 0.41 0.37 0.33 0.33 0.38 0.41 0.41 0.40 0.36 0.34 0.33"}, "peaks_in_eV_(and_Mb)": {"r²SCAN, whole hole": "533.0 (0.86), 538.8 (0.63), 542.0 (0.47), 545.6 (0.41)", "r²SCAN, half a hole": "532.9 (0.94), 536.0 (0.87), 538.4 (0.74), 545.9 (0.47)", "LAK, whole hole": "533.0 (0.82), 538.8 (0.61), 542.0 (0.46), 545.5 (0.39)"}, "edge_eV": {"r²SCAN, whole hole": 531.24, "r²SCAN, half a hole": 531.17, "LAK, whole hole": 531.12}, "mean_energy_eV": {"r²SCAN, whole hole": 538.37, "r²SCAN, half a hole": 538.44, "LAK, whole hole": 538.31}}, {"O": "atom 93", "neighbours_(and_how_many_O_each_metal_has)": "Ga at 1.88 Å (4 O), In at 2.06 Å (5 O), In at 2.19 Å (6 O)", "initial-state_shift_in_r²SCAN_eV": 0.23, "cross-section_in_Mb_at_every_0.5_eV_from_528_eV": {"r²SCAN, whole hole": "0.00 0.00 0.00 0.00 0.00 0.02 0.07 0.15 0.25 0.44 0.76 1.03 1.15 1.06 0.90 0.77 0.73 0.77 0.82 0.76 0.65 0.59 0.56 0.55 0.52 0.46 0.42 0.42 0.43 0.42 0.39 0.33 0.28 0.25 0.24 0.24 0.26 0.28 0.28 0.30 0.34"}, "peaks_in_eV_(and_Mb)": {"r²SCAN, whole hole": "534.0 (1.15), 537.0 (0.82)", "r²SCAN, half a hole": "534.1 (1.07), 536.9 (1.02)", "LAK, whole hole": "534.0 (1.14), 537.0 (0.78)"}, "edge_eV": {"r²SCAN, whole hole": 531.99, "r²SCAN, half a hole": 531.89, "LAK, whole hole": 531.95}, "mean_energy_eV": {"r²SCAN, whole hole": 538.09, "r²SCAN, half a hole": 538.33, "LAK, whole hole": 538.06}}, {"O": "atom 119", "neighbours_(and_how_many_O_each_metal_has)": "Zn at 2.02 Å (4 O), In at 2.15 Å (5 O), In at 2.15 Å (6 O), In at 2.17 Å (5 O)", "initial-state_shift_in_r²SCAN_eV": 0.33, "cross-section_in_Mb_at_every_0.5_eV_from_528_eV": {"r²SCAN, whole hole": "0.00 0.00 0.00 0.00 0.00 0.01 0.03 0.11 0.33 0.65 0.86 0.91 0.83 0.73 0.65 0.65 0.71 0.80 0.87 0.81 0.75 0.78 0.81 0.79 0.69 0.55 0.47 0.45 0.41 0.37 0.34 0.33 0.34 0.34 0.31 0.28 0.28 0.31 0.33 0.32 0.31"}, "peaks_in_eV_(and_Mb)": {"r²SCAN, whole hole": "533.4 (0.91), 537.0 (0.87), 539.1 (0.82)", "r²SCAN, half a hole": "533.6 (0.91), 536.8 (0.93), 539.1 (1.08), 546.5 (0.38)", "LAK, whole hole": "533.4 (0.85), 536.8 (0.82), 539.0 (0.80)"}, "edge_eV": {"r²SCAN, whole hole": 531.86, "r²SCAN, half a hole": 531.63, "LAK, whole hole": 531.79}, "mean_energy_eV": {"r²SCAN, whole hole": 538.42, "r²SCAN, half a hole": 538.64, "LAK, whole hole": 538.41}}, {"O": "atom 146", "neighbours_(and_how_many_O_each_metal_has)": "Ga at 1.80 Å (4 O), Ga at 1.84 Å (4 O), Zn at 2.07 Å (4 O)", "initial-state_shift_in_r²SCAN_eV": 0.2, "cross-section_in_Mb_at_every_0.5_eV_from_528_eV": {"r²SCAN, whole hole": "0.00 0.00 0.00 0.00 0.00 0.00 0.01 0.05 0.13 0.24 0.39 0.63 0.84 0.95 0.91 0.96 1.14 1.21 1.16 1.04 0.80 0.64 0.65 0.67 0.62 0.51 0.43 0.44 0.43 0.39 0.39 0.39 0.39 0.40 0.36 0.32 0.30 0.28 0.26 0.26 0.28"}, "peaks_in_eV_(and_Mb)": {"r²SCAN, whole hole": "534.5 (0.95), 536.4 (1.21), 539.4 (0.67)", "r²SCAN, half a hole": "537.1 (1.43), 539.1 (1.01)", "LAK, whole hole": "536.3 (1.20), 539.5 (0.65)"}, "edge_eV": {"r²SCAN, whole hole": 532.55, "r²SCAN, half a hole": 532.66, "LAK, whole hole": 532.53}, "mean_energy_eV": {"r²SCAN, whole hole": 538.59, "r²SCAN, half a hole": 539.1, "LAK, whole hole": 538.54}}, {"O": "atom 147", "neighbours_(and_how_many_O_each_metal_has)": "Ga at 1.84 Å (4 O), Ga at 1.89 Å (5 O), Zn at 1.92 Å (5 O)", "initial-state_shift_in_r²SCAN_eV": -0.16, "cross-section_in_Mb_at_every_0.5_eV_from_528_eV": {"r²SCAN, whole hole": "0.00 0.00 0.00 0.00 0.00 0.00 0.01 0.04 0.11 0.21 0.32 0.49 0.75 1.00 1.00 0.85 0.81 0.81 0.75 0.73 0.94 1.22 1.15 0.90 0.75 0.64 0.51 0.42 0.36 0.33 0.33 0.34 0.37 0.37 0.36 0.35 0.33 0.34 0.34 0.34 0.36"}, "peaks_in_eV_(and_Mb)": {"r²SCAN, whole hole": "534.7 (1.04), 538.6 (1.25), 544.1 (0.37)", "r²SCAN, half a hole": "535.1 (0.93), 539.3 (1.36)", "LAK, whole hole": "534.7 (1.00), 538.7 (1.18), 544.0 (0.37)"}, "edge_eV": {"r²SCAN, whole hole": 532.68, "r²SCAN, half a hole": 532.82, "LAK, whole hole": 532.65}, "mean_energy_eV": {"r²SCAN, whole hole": 538.94, "r²SCAN, half a hole": 539.36, "LAK, whole hole": 538.94}}, {"O": "atom 75", "neighbours_(and_how_many_O_each_metal_has)": "Ga at 1.80 Å (4 O), Zn at 1.96 Å (4 O), Zn at 1.96 Å (4 O)", "initial-state_shift_in_r²SCAN_eV": -0.12, "cross-section_in_Mb_at_every_0.5_eV_from_528_eV": {"r²SCAN, whole hole": "0.00 0.00 0.00 0.00 0.00 0.01 0.03 0.10 0.21 0.37 0.56 0.74 0.80 0.82 0.97 1.10 1.02 0.95 0.99 0.95 0.83 0.67 0.50 0.44 0.44 0.45 0.47 0.45 0.41 0.41 0.43 0.40 0.36 0.36 0.35 0.32 0.30 0.30 0.30 0.33 0.35"}, "peaks_in_eV_(and_Mb)": {"r²SCAN, whole hole": "535.5 (1.10), 537.1 (0.99), 541.1 (0.47)", "r²SCAN, half a hole": "537.2 (1.36), 540.7 (0.64), 542.7 (0.56)", "LAK, whole hole": "535.4 (1.09), 537.1 (0.95), 541.2 (0.45), 543.1 (0.42)"}, "edge_eV": {"r²SCAN, whole hole": 532.12, "r²SCAN, half a hole": 532.13, "LAK, whole hole": 532.03}, "mean_energy_eV": {"r²SCAN, whole hole": 538.51, "r²SCAN, half a hole": 538.89, "LAK, whole hole": 538.43}}, {"O": "atom 91", "neighbours_(and_how_many_O_each_metal_has)": "Ga at 1.81 Å (4 O), Zn at 2.04 Å (4 O), In at 2.13 Å (5 O)", "initial-state_shift_in_r²SCAN_eV": -0.43, "cross-section_in_Mb_at_every_0.5_eV_from_528_eV": {"r²SCAN, whole hole": "0.00 0.00 0.00 0.00 0.01 0.03 0.09 0.21 0.40 0.62 0.78 0.81 0.83 0.81 0.76 0.75 0.84 0.91 0.90 0.88 0.77 0.71 0.67 0.54 0.46 0.45 0.45 0.41 0.37 0.33 0.32 0.31 0.32 0.37 0.40 0.36 0.34 0.35 0.36 0.36 0.34"}, "peaks_in_eV_(and_Mb)": {"r²SCAN, whole hole": "534.1 (0.83), 536.6 (0.91), 544.9 (0.40)", "r²SCAN, half a hole": "537.3 (1.21), 544.4 (0.47)", "LAK, whole hole": "534.1 (0.82), 536.4 (0.89), 544.8 (0.39)"}, "edge_eV": {"r²SCAN, whole hole": 531.62, "r²SCAN, half a hole": 531.54, "LAK, whole hole": 531.57}, "mean_energy_eV": {"r²SCAN, whole hole": 538.37, "r²SCAN, half a hole": 538.65, "LAK, whole hole": 538.35}}, {"O": "atom 78", "neighbours_(and_how_many_O_each_metal_has)": "Zn at 1.93 Å (4 O), Zn at 2.01 Å (4 O), Zn at 2.03 Å (4 O), In at 2.11 Å (5 O)", "initial-state_shift_in_r²SCAN_eV": 0.38, "cross-section_in_Mb_at_every_0.5_eV_from_528_eV": {"r²SCAN, whole hole": "0.00 0.00 0.00 0.00 0.00 0.00 0.02 0.06 0.17 0.37 0.64 0.93 1.10 1.17 1.07 0.91 0.78 0.70 0.76 0.86 0.80 0.69 0.64 0.54 0.46 0.41 0.36 0.31 0.31 0.38 0.44 0.44 0.40 0.41 0.43 0.41 0.37 0.36 0.35 0.35 0.36"}, "peaks_in_eV_(and_Mb)": {"r²SCAN, whole hole": "534.4 (1.17), 537.5 (0.86), 543.2 (0.45), 545.0 (0.44)", "r²SCAN, half a hole": "535.2 (1.16), 537.6 (1.01), 544.7 (0.52)", "LAK, whole hole": "534.3 (1.15), 537.4 (0.82), 543.2 (0.43)"}, "edge_eV": {"r²SCAN, whole hole": 532.23, "r²SCAN, half a hole": 532.12, "LAK, whole hole": 532.12}, "mean_energy_eV": {"r²SCAN, whole hole": 538.55, "r²SCAN, half a hole": 538.78, "LAK, whole hole": 538.49}}], "mean_spectrum_of_those_atoms": {"cross-section_in_Mb_at_every_0.5_eV_from_528_eV": {"r²SCAN, whole hole": "0.00 0.00 0.00 0.00 0.00 0.01 0.05 0.14 0.28 0.46 0.65 0.79 0.88 0.91 0.87 0.84 0.84 0.85 0.85 0.81 0.76 0.74 0.70 0.63 0.56 0.49 0.44 0.42 0.40 0.38 0.38 0.37 0.35 0.35 0.35 0.34 0.32 0.33 0.32 0.32 0.33", "r²SCAN, half a hole": "0.00 0.00 0.00 0.00 0.01 0.03 0.08 0.18 0.30 0.45 0.60 0.72 0.81 0.84 0.87 0.90 0.93 0.97 1.01 1.01 0.95 0.93 0.90 0.85 0.76 0.68 0.61 0.55 0.52 0.50 0.47 0.44 0.43 0.43 0.41 0.38 0.38 0.37 0.37 0.37 0.38", "LAK, whole hole": "0.00 0.00 0.00 0.00 0.00 0.02 0.07 0.16 0.30 0.47 0.65 0.79 0.88 0.89 0.86 0.82 0.82 0.82 0.82 0.77 0.71 0.70 0.67 0.60 0.54 0.48 0.43 0.41 0.39 0.38 0.37 0.36 0.35 0.35 0.35 0.33 0.31 0.31 0.31 0.32 0.33"}, "peaks_in_eV_(and_Mb)": {"r²SCAN, whole hole": "534.4 (0.91)", "r²SCAN, half a hole": "537.2 (1.02)", "LAK, whole hole": "534.3 (0.90)"}, "edge_eV": {"r²SCAN, whole hole": 531.91, "r²SCAN, half a hole": 531.8, "LAK, whole hole": 531.85}, "mean_energy_eV": {"r²SCAN, whole hole": 538.48, "r²SCAN, half a hole": 538.78, "LAK, whole hole": 538.45}}, "run_times": ["r²SCAN ground state, with core levels and field gradients, in VASP (162 atoms): 608 s on 16 vCPUs (AMD EPYC).", "r²SCAN single point with a core hole, and its absorption at that density, in VASP, 8 runs (162 atoms): 1,265 to 2,590 s each on 16 vCPUs (AMD EPYC, Intel Xeon).", "r²SCAN single point with half a core hole, and its absorption at that density, in VASP, 8 runs (162 atoms): 1,676 to 2,692 s each on 16 vCPUs (AMD EPYC, Intel Xeon).", "LAK single point with a core hole, and its absorption at that density, in VASP, 8 runs (162 atoms): 1,771 to 3,174 s each on 16 vCPUs (AMD EPYC, Intel Xeon).", "LAK ground state, with core levels and field gradients, in VASP (162 atoms): 967 s on 16 vCPUs (AMD EPYC)."]}